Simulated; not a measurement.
{"formula": "NbVCrMn", "space_group": "F-43m", "property": "optical response and colour of a metal", "method": {"name": "r²SCAN", "program": "dft", "known_error": "In our tests on 21 metals, its reflectance near 633 nm missed the measured one by 4 percentage points in the median, but by 19 to 28 in copper, TiN and AuAl₂, and in an earlier test by 38 in VN."}, "notes": ["The spectrum is that of independent particles, without local fields or spin–orbit coupling. The free electrons' damping isn't calculated, but taken as 0.1 eV. The transitions between bands are smeared by 0.1 eV, and their lifetimes, which would smooth peaks and dips, are left out.", "A reflectance is a flat surface's at normal incidence, and the colour is that of its mirror reflection in daylight. They and ε are means over polarisations. The film is free-standing and has that mean ε, and the sunlight is AM1.5G. The sphere is far smaller than the wavelength, and a value for a range is a mean over photon energy.", "These are the figures of the magnetic order that is given, and can change much with that order. The plasma energy and colour can be far off if the moments are false.", "The lowest plasmon is taken as the first energy at which ε₁ rises through zero with an ε₂ under 2, or under 5 if that zero is sharp. The strongest peak of energy loss can lie far higher. Over 8 eV ε₁ often grazes zero, so the plasmon can be many eV wide, and another zero could have counted. Its energy hasn't been tested against measurement.", "The remaining notes are on the crystal's structure and ground state.", "r²SCAN puts the magnetic metals Cr, Fe and Co too low in energy beside many of their compounds, so one that has been made can seem unstable, most of all where that element is among its competing phases.", "r²SCAN can give a metal moments that are too large, or that the real one lacks, and can choose the wrong order."], "structure": {"cell": {"a": 6.03}, "sites": [["Nb", "4a", 0, 0, 0], ["V", "4b", 0.5, 0.5, 0.5], ["Cr", "4c", 0.25, 0.25, 0.25], ["Mn", "4d", 0.75, 0.75, 0.75]], "relaxed_in": "r²SCAN", "starting_structure": "a calculated one from the Alexandria database"}, "values": {"unscreened_plasma_energy_of_free_electrons_eV": 5.07, "lowest_plasmon_eV": 10.49, "interband_onset_eV": null, "reflectance_percent": {"450 nm": 57, "550 nm": 56, "633 nm": 57, "650 nm": 57}, "permittivity_at_633_nm": {"ε1": 7.3, "ε2": 29}, "interband_ε2": {"0.5 eV": 74, "0.75 eV": 29, "1 eV": 26, "1.25 eV": 29, "1.5 eV": 29, "2 eV": 29, "3 eV": 27, "5 eV": 15}, "colour_CIELAB": {"L*": 80, "a*": 0, "b*": 0, "C*": 1}, "sunlight_absorbed_by_an_opaque_piece_percent": 40, "daylight_through_a_10_nm_film_percent": 15, "absorption_of_a_small_sphere_in_water_um2_per_um3": {"400 to 700 nm": 8.7, "700 to 1350 nm": 4.2}, "mean_interband_ε2_from_800_to_2500_nm": 32}, "ground_state": {"method": "r²SCAN", "program": "dft", "energy_above_hull_meV_per_atom": 127, "magnetic_order": "ferrimagnetic"}, "notes_on_the_results": {"notes": ["The mean ε₁ first rises through zero at 1.00 eV, but with an ε₂ of 29 that is too damped to count as a plasmon. The lowest zero that is sharp, or has little loss, is the plasmon at 10.49 eV.", "The mean ε₂ of the transitions between bands is already over 1 at 0.3 eV, the lowest energy that is looked at, so no onset is given. A clear window, in which it stays under 1 just above the plasmon, is looked for only where the plasmon lies under 5 eV.", "The absorption of a small sphere of it in water has no strong, clear peak between 0.5 and 5 eV, but rises to 28 μm² per μm³ by 5 eV. The sphere's plasmon needs ε₁ near −3.5 and a small ε₂."]}, "run_times": {"this_property": ["r²SCAN single point with independent-particle optics (4 atoms, 16×16×16 k-mesh, 66 bands, k·p interpolation between the k-points, spin-polarised): 89 s on 4 vCPUs (AMD EPYC)."]}}